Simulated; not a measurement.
{"formula": "YPd2Au4", "space_group": "I4/mmm", "property": "Bader charges", "method": {"name": "r²SCAN, with Bader's analysis of the density", "program": "our DFT code", "known_error": "In our tests on over 100 crystals, our DFT code's and VASP's mean charges of an element differed by 0.01 e in the median, and by about 0.3 e at most, in perchlorates, where our DFT code's match a calculation with all the electrons."}, "notes": ["A Bader charge is not an oxidation state: in a salt it's usually smaller, and in an alloy it also counts how the atoms share the space.", "Our own script averages the atoms' charges, and gives any maximum of the density on a bond between two like atoms of a non-metal or metalloid to those atoms.", "Electrons between the atoms, as in an electride, count as an atom's unless the density has a maximum there.", "The values leave out spin–orbit coupling."], "structure": {"cell": {"a": 6.937, "c": 5.357}, "sites": [["Y", "2a", 0, 0, 0], ["Pd", "4d", 0, 0.5, 0.25], ["Au", "8h", 0.3006, 0.3006, 0]], "relaxed_in": "r²SCAN", "starting_structure": "a calculated one from the Alexandria database"}, "values": {"mean_charges_e": {"Y": 1.92, "Pd": -0.03, "Au": -0.47}, "mean_basin_volumes_Å3": {"Y": 15.0, "Pd": 16.0, "Au": 20.5}}, "ground_state": {"method": "r²SCAN", "program": "our DFT code", "energy_above_hull_meV_per_atom": 38, "magnetic_order": "none"}, "run_times": {"this_property": ["Our DFT code, r²SCAN single point with Bader charges (7 atoms, 9×9×9 k-mesh): 18 s on 4 vCPUs (AMD EPYC)."]}}